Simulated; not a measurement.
{"formula": "NbS3", "space_group": "P2_1/m", "property": "orbital make-up of the electronic states", "method": {"name": "r²SCAN+rVV10, with Löwdin's projections of the states", "program": "our DFT code", "known_error": "In our tests on 61 crystals, our DFT code and VASP agreed within 0.05 eV on a centre and 1 point on a share nine times in ten, but another choice of orbitals often changes a share by 10 to 60% of itself, and typically moves a centre by 0.1 eV, or by 0.3 for an early metal's d and 0.7 for a metal's p."}, "notes": ["Our DFT code projects the states on free atoms' orbitals, made orthogonal by Löwdin's method, and our own script averages over energy, so counts and shares are approximate.", "A shell's centre is the mean energy of the middle 80% of its filled states, over all its element's atoms, and its marks are the means around their 10% and 90% points. Its count includes its share of the bonds, so a formally empty shell has one too.", "Energies are from the Fermi level, and states are counted down to −17 eV. A shell may have gaps between its marks, so its centre is a mean and needn't be a level. Weight in a distant band can pull a mark far out, and the centre too.", "Densities of states are of both spins, and are converged to about 5%, except beside narrow peaks and in dips. Those at the Fermi level are averaged over about 0.1 eV, so beside a steep edge they take in its tail.", "The rest of the states lies in shells that aren't named, such as most elements' outer s, or in no orbital, as between the atoms. Most metals' empty p shells aren't projected on, so their neighbours' counts and shares take in part of that weight."], "structure": {"cell": {"a": 9.588, "b": 3.356, "c": 14.762, "beta": 107.65}, "sites": [["Nb", "2e", 0.024, 0.25, 0.3814], ["Nb", "2e", 0.3384, 0.25, 0.0404], ["Nb", "2e", 0.3949, 0.25, 0.7036], ["S", "2e", 0.1275, 0.25, 0.5645], ["S", "2e", 0.4038, 0.25, 0.2235], ["S", "2e", 0.461, 0.25, 0.9053], ["S", "2e", 0.5835, 0.25, 0.4143], ["S", "2e", 0.7713, 0.25, 0.2527], ["S", "2e", 0.7721, 0.25, 0.6016], ["S", "2e", 0.8272, 0.25, 0.0691], ["S", "2e", 0.8404, 0.25, 0.9321], ["S", "2e", 0.9322, 0.25, 0.7342]], "relaxed_in": "r²SCAN+rVV10", "starting_structure": "a calculated one from the Materials Project"}, "values": {"filled_shells": {"Nb 4d": {"electrons_per_atom": 3.9, "centre_eV": null, "lower_mark_eV": null, "upper_mark_eV": -1.4}, "S 3p": {"electrons_per_atom": 4.3, "centre_eV": -4.04, "lower_mark_eV": -6.7, "upper_mark_eV": -1.6}}, "states_at_the_fermi_level_per_eV_per_atom": 0.11, "mean_states_per_eV_per_atom_in_ranges_from_the_fermi_level": {"−1.5 to 0 eV": 0.23, "−0.3 to 0 eV": 0.13, "0 to 0.3 eV": 0.11, "0 to 1.5 eV": 0.35}, "shares_at_the_fermi_level_percent": {"Nb 4d": 63, "S 3p": 32, "the rest": 5}, "states_at_the_fermi_level_per_eV_per_atom_of_its_element": {"Nb 4d": 0.28, "S 3p": 0.049}}, "ground_state": {"method": "r²SCAN+rVV10", "program": "our DFT code", "energy_above_hull_meV_per_atom": 0, "magnetic_order": "none"}, "notes_on_the_results": {"notes": ["Part of Nb 4d lies far down, among the s bands, which pull its lower mark down to −10.7 eV, and can pull its centre too, which comes out at −4.24 eV, so neither is given as a value.", "Within 1.5 eV of the Fermi level the density of states, per eV and atom and averaged over about 0.1 eV, is highest (0.95) at the upper end of that range. Within 1.5 eV of the Fermi level it is lowest (0.084) at −0.65 eV."]}, "run_times": {"this_property": ["Our DFT code, r²SCAN+rVV10 single point with density of states (24 atoms, 132 k-points, 800-point k-mesh for the density of states): 81 s on 16 vCPUs (AMD EPYC)."]}}